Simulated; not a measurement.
{"formula": "Na2PdTeO6", "space_group": "P-31c", "property": "band gap", "method": {"name": "HSE06, without phonons or spin–orbit coupling, but for the values that name the coupling", "program": "dft", "known_error": "We have no test on such crystals, and in our tests on nine compounds of Pd, Pt or Ir without moments, none an oxide, fluoride or chloride, HSE06 missed the measured gap by 0.3 eV on average, either way."}, "notes": ["If this gap lies between the filled and the empty d levels of Pd, excitations within that shell can absorb light far below it.", "HSE06's band edges were sought on its k-mesh, at points where the ground state's bands lie at or near their edges, and where its own levels pointed to a narrower gap. So a place that symmetry doesn't fix is usually taken from those bands, and is only rough.", "The change that spin–orbit coupling makes to the gap is from HSE06 made self-consistent with it.", "Coordinates of k are in the reciprocal axes of the conventional cell."], "values": {"band_gap_eV": 3.41, "gap_type": "direct", "valence_top_at": "near k = (0.67, −0.33, 0.27)", "conduction_bottom_at": "near k = (0.67, −0.33, 0.27)", "least_direct_gap_eV": 3.41, "band_gap_with_spin_orbit_eV": 3.4, "least_direct_gap_with_spin_orbit_eV": 3.4}, "structure": {"cell": {"a": 5.219, "c": 10.478}, "sites": [["Na", "4f", "1/3", "2/3", 0.5346], ["Pd", "2c", "1/3", "2/3", 0.25], ["Te", "2a", 0, 0, 0.25], ["O", "12i", 0.0367, 0.3256, 0.1456]], "relaxed_in": "r²SCAN", "starting_structure": "a guess, made by putting other elements into another crystal's structure, and relaxing or resizing it with learned potentials"}, "ground_state": {"method": "r²SCAN", "program": "dft", "energy_above_hull_meV_per_atom": 0, "band_gap_eV": 2.1, "band_gap_with_spin_orbit_eV": 2.08, "magnetic_order": "none"}, "run_times": {"this_property": ["HSE06 single point with band energies, 2 runs (20 atoms): 31 s (32 k-points, bands at 1 k-point) and 35 s (48 k-points, bands at 3 k-points) on 16 vCPUs (Intel Xeon).", "HSE06+SOC single point with band energies (20 atoms, 32 k-points, bands at 1 k-point): 2.3 min on 32 vCPUs (Intel Xeon).", "Together these used 92 vCPU-minutes."]}}